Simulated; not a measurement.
{"material": "amorphous Si₇₆N₂₄ at 2.386 g/cm³", "family": "covalent amorphous films", "design": {"base": "Si", "second": "N", "second_percent": 24, "third": null, "third_percent": 0, "fourth": null, "fourth_percent": 0, "packing": 94}, "nominal_atomic_percent": {"N": 24.0, "Si": 76.0}, "method": "One cell of this glass, which learned potentials quenched from the melt and DFT then relaxed. One cell's values scatter about the glass's. Springs hindered gas molecules from forming while it was hot, and where there is Si they also hinder any O from bonding to C or H. The density is an input. So fast a quench leaves far more dangling bonds than a real film has, and the composition may really crystallise or unmix. VASP then calculated the cells in r²SCAN+rVV10 at one k-point, without spin. A cell counts as relaxed if no force is over 0.15 eV/Å. A learned potential proposes how the ions follow a strain or a field, and directions in which it slides are pinned. That can leave one cell's modulus a fifth too high. The moduli are Voigt's averages, an upper bound. Neighbours are counted within 0.4 Å of the sum of their covalent radii but not across four-membered rings, and their means are over the atoms other than hydrogen. The mean bond length averages each kind of bond's median, and leaves out bonds to hydrogen. The formation energy is from the elements' crystals and molecules, whose runs had their own cutoff and k-meshes, with no correction. The electrons' responses are plain r²SCAN's. The spectrum is of independent electrons on a finer mesh, with the empty bands raised by HSE06's shift. The index is at 633 nm, from ε∞ in a finite field, with that spectrum's dispersion. A defect's absorption can pull a cell's index below √ε∞.", "check_against_measurements": {"summary": "Against measurements on deposited films, at their measured densities, this method's mean error, and its root-mean-square error in a change, were: Young's modulus 15% high and 31% (9 cases, and 4 with no value); index 31% high and 76% (10 cases, and 7 with no value); dielectric constant κ 4% low and 23% (13 cases, and 1 with no value). Over amorphous materials of all sorts, they were 1% high and 2% for 50 bond lengths, and 1% high and 13% for 53 coordination numbers. The index did no better than predicting no change. No formation energy or thermal conductivity was compared.", "properties": {"Young's modulus": {"bar": "missed, with an error in a change of 31%, against a bar of 22% and 143% for predicting no change", "least_change_taken_as_resolved": "37%"}, "dielectric constant κ": {"bar": "missed, with an error in a change of 23%, against a bar of 15% and 40% for predicting no change", "least_change_taken_as_resolved": "27%"}, "mean bond length": {"bar": "missed, with an error in a change of 2.7% among films, against a bar of 2% and 22% for predicting no change", "least_change_taken_as_resolved": "4%"}, "mean coordination number": {"bar": "missed, with an error in a change of 13% (15% among films), against a bar of 10% and 69% for predicting no change", "least_change_taken_as_resolved": "17%"}}, "failed": {"refractive index": "an error in a change of 76%, against a bar of 3.5% and 18% for predicting no change"}}, "atoms_in_the_cell": {"N": 24, "Si": 76}, "density_g_per_cm3": 2.386, "youngs_modulus_gpa": 148.271, "mean_coordination": 3.72, "mean_bond_length_angstrom": 2.163, "formation_energy_ev_per_atom": -0.225, "pressure_gpa": -5.139, "static_dielectric_constant": 13.243, "refractive_index": 3.734, "bulk_modulus_gpa": 82.07, "shear_modulus_gpa": 61.836, "electronic_dielectric_constant": 10.856, "hse06_gap_between_levels_at_gamma_ev": 1.036, "failures": [], "structure_from_the_learned_potential": {"cubic_cell_side_angstrom": 11.98, "positions_angstrom": {"N": [[7.457, 6.118, 6.074], [2.525, 11.64, 1.325], [5.962, 3.708, 0.569], [10.974, 4.515, 8.887], [5.047, 0.398, 9.133], [6.825, 1.531, 11.071], [2.878, 7.649, 10.884], [3.773, 2.655, 8.173], [2.265, 0.574, 9.598], [1.947, 2.289, 0.711], [1.171, 7.342, 6.942], [4.733, 1.208, 1.127], [0.713, 6.782, 0.884], [1.098, 2.084, 7.507], [1.72, 4.719, 7.845], [7.764, 11.924, 8.825], [11.367, 0.93, 9.53], [3.06, 1.564, 3.382], [3.007, 3.344, 5.663], [0.701, 6.125, 10.183], [4.032, 2.531, 10.841], [2.687, 4.995, 0.018], [1.293, 3.198, 10.098], [6.714, 2.554, 8.316]], "Si": [[8.807, 5.01, 1.892], [0.283, 1.573, 0.577], [10.219, 6.482, 3.11], [2.418, 6.236, 7.396], [10.848, 11.336, 8.88], [11.457, 7.438, 9.811], [0.129, 11.61, 5.263], [4.606, 0.78, 3.999], [3.746, 1.485, 9.456], [3.71, 5.574, 1.436], [7.736, 11.234, 1.378], [10.325, 11.045, 6.572], [5.907, 2.772, 4.15], [4.2, 10.984, 5.602], [8.001, 5.703, 7.567], [11.079, 1.881, 2.518], [1.065, 11.331, 0.417], [4.353, 8.822, 7.92], [3.635, 9.238, 11.307], [6.399, 7.679, 8.908], [5.051, 8.471, 5.622], [9.868, 3.133, 5.972], [5.271, 3.54, 7.898], [3.572, 10.25, 1.559], [11.254, 7.758, 1.249], [11.011, 5.06, 4.929], [3.618, 7.03, 9.35], [2.399, 3.211, 7.282], [4.973, 11.115, 7.859], [8.728, 10.643, 9.589], [8.229, 2.179, 4.453], [1.758, 6.417, 11.514], [2.026, 10.231, 5.23], [3.798, 6.36, 5.411], [0.196, 9.803, 1.973], [1.803, 8.96, 7.199], [2.055, 2.582, 4.429], [9.682, 7.682, 11.488], [11.54, 6.858, 6.452], [6.642, 1.114, 9.37], [8.795, 5.398, 11.524], [0.24, 1.843, 5.973], [5.97, 8.565, 11.121], [5.632, 6.883, 0.814], [8.351, 11.888, 5.389], [6.428, 5.101, 11.533], [6.788, 6.063, 2.71], [5.421, 11.764, 1.962], [0.939, 1.64, 9.183], [0.681, 4.635, 9.267], [2.053, 10.883, 10.315], [8.316, 1.259, 0.127], [3.035, 1.271, 1.632], [8.88, 2.609, 2.142], [10.331, 6.059, 8.242], [7.252, 11.025, 7.35], [10.536, 1.771, 10.905], [8.047, 9.586, 11.612], [2.619, 6.723, 3.336], [8.835, 10.636, 3.436], [11.029, 11.506, 3.213], [5.503, 5.489, 9.355], [9.017, 8.363, 4.177], [9.99, 8.702, 6.297], [0.499, 9.607, 9.076], [2.517, 3.316, 11.411], [8.261, 8.942, 7.947], [4.648, 4.101, 5.635], [0.643, 5.913, 2.428], [9.743, 3.79, 9.922], [5.405, 2.221, 11.884], [0.352, 3.769, 3.36], [7.053, 7.211, 4.866], [5.471, 4.166, 2.214], [8.267, 3.403, 8.056], [2.212, 9.086, 3.128]]}}, "structure_relaxed_by_dft": {"cubic_cell_side_angstrom": 11.98, "positions_angstrom": {"N": [[7.548, 6.113, 6.12], [2.555, 11.631, 1.338], [5.949, 3.699, 0.578], [11.01, 4.47, 8.887], [5.044, 0.416, 9.124], [6.826, 1.524, 11.077], [2.878, 7.659, 10.869], [3.754, 2.653, 8.171], [2.252, 0.562, 9.577], [1.949, 2.27, 0.7], [1.187, 7.37, 6.83], [4.74, 1.207, 1.122], [0.716, 6.81, 0.869], [1.077, 2.09, 7.497], [1.716, 4.728, 7.832], [7.757, 11.919, 8.827], [11.342, 0.918, 9.522], [3.076, 1.583, 3.382], [3.006, 3.353, 5.659], [0.722, 6.124, 10.169], [4.024, 2.523, 10.842], [2.666, 4.993, 0.041], [1.309, 3.181, 10.096], [6.701, 2.58, 8.33]], "Si": [[8.789, 5.062, 1.885], [0.291, 1.551, 0.564], [10.22, 6.514, 3.097], [2.405, 6.253, 7.373], [10.836, 11.307, 8.881], [11.472, 7.427, 9.77], [0.121, 11.655, 5.245], [4.611, 0.796, 4.023], [3.733, 1.486, 9.45], [3.68, 5.547, 1.479], [7.733, 11.237, 1.378], [10.346, 11.025, 6.568], [5.912, 2.776, 4.181], [4.193, 11.013, 5.583], [8.15, 5.719, 7.623], [11.066, 1.89, 2.483], [1.102, 11.315, 0.407], [4.096, 8.928, 7.919], [3.689, 9.21, 11.283], [6.96, 7.209, 9.147], [5.046, 8.455, 5.74], [9.859, 3.147, 5.973], [5.247, 3.575, 7.948], [3.609, 10.233, 1.551], [11.272, 7.813, 1.195], [11.017, 5.072, 4.909], [3.593, 7.1, 9.293], [2.39, 3.213, 7.273], [4.955, 11.133, 7.855], [8.714, 10.612, 9.57], [8.234, 2.174, 4.438], [1.767, 6.435, 11.503], [2.014, 10.284, 5.182], [3.795, 6.358, 5.409], [0.188, 9.836, 1.978], [1.775, 9.005, 7.133], [2.069, 2.619, 4.4], [9.672, 7.666, 11.464], [11.553, 6.883, 6.426], [6.647, 1.123, 9.366], [8.73, 5.423, 11.478], [0.198, 1.894, 5.965], [6.051, 8.45, 11.12], [5.607, 6.884, 0.887], [8.377, 11.891, 5.405], [6.354, 5.114, 11.547], [6.756, 6.041, 2.78], [5.43, 11.778, 1.976], [0.922, 1.636, 9.175], [0.707, 4.621, 9.267], [2.06, 10.873, 10.299], [8.302, 1.266, 0.15], [3.042, 1.266, 1.636], [8.879, 2.653, 2.137], [10.416, 6.007, 8.19], [7.224, 11.051, 7.327], [10.524, 1.759, 10.902], [8.061, 9.584, 11.61], [2.563, 6.717, 3.364], [8.829, 10.646, 3.433], [11.012, 11.545, 3.204], [5.325, 5.501, 9.398], [9.007, 8.382, 4.169], [9.938, 8.692, 6.325], [0.506, 9.593, 9.052], [2.52, 3.313, 11.41], [8.136, 8.921, 7.928], [4.653, 4.124, 5.656], [0.596, 5.918, 2.397], [9.753, 3.779, 9.918], [5.401, 2.216, 11.88], [0.348, 3.763, 3.344], [7.079, 7.192, 4.937], [5.462, 4.143, 2.237], [8.272, 3.404, 8.058], [2.197, 9.089, 3.111]]}}, "run_times": ["melt and quenches on learned NEPs in LAMMPS, and an anneal on PET-MAD-S 1.6, 6 runs (100 atoms): 3,884 to 4,768 s each on 4 vCPUs (AMD EPYC).", "r²SCAN+rVV10 relaxation in VASP, 6 runs (100 atoms): 493 to 1,340 s each on 16 vCPUs (AMD EPYC, Intel Xeon).", "r²SCAN response to a field in VASP, with no result: 84 s on 16 vCPUs (AMD EPYC).", "r²SCAN+rVV10 elastic constants in VASP, 6 runs (100 atoms): 921 to 1,435 s each on 16 vCPUs (AMD EPYC, Intel Xeon).", "HSE06 levels in VASP, 4 runs (100 atoms): 130 to 325 s each on 16 vCPUs (AMD EPYC, Intel Xeon).", "r²SCAN optical spectrum in VASP, 4 runs (100 atoms): 517 to 743 s each on 16 vCPUs (AMD EPYC, Intel Xeon).", "r²SCAN response to a field in VASP, 3 runs (100 atoms): 1,839 to 2,850 s each on 16 vCPUs (AMD EPYC).", "r²SCAN+rVV10 force constants in VASP, 3 runs (100 atoms): 681 to 891 s each on 16 vCPUs (AMD EPYC, Intel Xeon).", "r²SCAN response to a field in VASP (again, by damped steps, as the Born charges had missed their sum rule) (100 atoms): 8,568 s on 16 vCPUs (AMD EPYC)."]}